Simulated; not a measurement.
{"material": "amorphous SiO₂/largely crystalline HfO₂ with an oxide layer of 75% Ge and 25% Th", "family": "dipole layers between amorphous silica and largely crystalline hafnia", "design": {"dopant": "Ge", "codopant": "Th", "share": 25}, "added_cations_1e14_per_cm2": {"Ge": 5.44, "Th": 1.81}, "method": "Learned potentials made this structure. NEP89 quenched the two films, and PET-MAD relaxed them, and then, with every mass set to 25 u, melted the middle of the stack at 5000 K, held it at 3200 K for 4.5 ps, cooled it to 1400 K in 9 ps and then to 100 K, and relaxed it. r²SCAN at 500 eV (PAW, Γ point, dipole correction) then relaxed it for up to 12 steps, towards 0.12 eV/Å. Atoms tagged 0 stayed where the potentials put them, and those tagged 2 moved as one body. The undoped stacks' and crystalline oxides' values were calculated beforehand in the DFT code, with the same PAW files. A threshold shift is the vacuum step of a blank, which is the same stack with a layer of HfO₂, less this stack's.", "check_against_measurements": "This method missed its check: for six elements, differences between mean shifts were 0.32 V off, where 0.25 was allowed and predicting no change gives 0.44. That supports a large change's direction, and not its size. The other quantities are unchecked. No measured shift was compared for Ge. No measured shift was compared for Th.", "limits": "There is no silicon channel, gate metal or fixed charge, and the layer was put at the interface by hand. The potentials have no explicit long-range electrostatics. PET-MAD's energies favour large dipoles more than r²SCAN's do, so it probably exaggerates differences between layers. The slab's free faces can set its gap. The melt's height is fixed by an assumed volume for each oxide, which the added thickness mostly repeats.", "note": "This is one small glass. Its step scatters from glass to glass by 0.6 to 1.2 V, depending on the layer, so only the mean of many is a prediction. A state's shares are as the DFT code divides it among the atoms, and another division would give other shares.", "zero_of_the_shifts": "The blank only adds HfO₂ to HfO₂, which should shift nothing, yet its vacuum step lies 0.26 ± 0.05 V from that of the stack with no layer, for an unknown cause. So the zero of these shifts is unsure by about that much, and those from the blank were mostly more negative than the measured ones. This layer's mean shift is negative from the blank and positive from the stack with no layer, so the calculation doesn't show which way it moves a threshold.", "threshold_shift_of_all_cells_V": {"mean": -0.106, "standard_error": 0.07, "cells": 124, "mean_from_the_stack_with_no_layer": 0.166}, "r2SCAN": {"vacuum_step_hafnia_less_silica_eV": -4.601, "slab_gap_eV": 0.306, "highest_filled_state_shares": {"O": 0.96, "Si": 0.03, "Hf": 0.0, "Th": 0.02, "Ge": 0.0}, "lowest_empty_state_shares": {"O": 0.4, "Si": 0.0, "Hf": 0.6, "Th": 0.0, "Ge": 0.0}, "threshold_shift_V": 3.017, "largest_force_left_eV_per_angstrom": 0.116, "dopants": {"Ge": {"effective_coordination_number": 4.28, "oxygen_bond_angstrom": 1.774, "share_of_its_oxygens_on_Si": 0.5, "share_of_its_oxygens_on_Hf": 0.5}, "Th": {"effective_coordination_number": 5.0, "oxygen_bond_angstrom": 2.343, "share_of_its_oxygens_on_Si": 0.83, "share_of_its_oxygens_on_Hf": 0.17}}, "Si_O_Si_bridges": 36, "oxygens_on_one_Si": 24, "O_O_bonds": 0}, "structure_from_the_learned_potentials": {"cell_angstrom": [10.5, 10.5, 29.0], "elements": "O O Si O O O O Si O O O Si O O O Si O Si Si O O O O O O O Si O Si Si O O O Si O O Si O Si O Si O O O O Si O O Si O Si O O O O Si O O Si O O Si Si O O Si Si O Si Si O O O Hf O Hf O Hf Hf Hf Hf Hf O O O O O Hf O O O O O O O Hf O Hf O Hf O Hf O O Hf O Hf O Hf O O O Hf O O O O Hf O O O O O Hf O Hf Hf O O O Hf O Hf O O O O Hf O Hf O O O O Th Ge O O Ge O O O Ge O O O O Ge O O O Th O Ge O Ge O O", "tags": "011101100111100111110100110110010101000001100110000011000111101100001101111222121222221211121211222122211122121111222122121211211211111122222121111111111111111111111111", "positions_angstrom": [[8.967, 6.445, 8.121], [0.342, 0.509, 10.26], [1.37, 3.105, 15.112], [4.894, 6.938, 9.565], [9.405, 0.626, 8.007], [0.577, 2.805, 13.776], [6.769, 3.747, 11.388], [9.169, 3.607, 6.252], [5.308, 5.463, 5.293], [4.607, 5.666, 15.503], [7.627, 8.581, 12.569], [7.339, 9.039, 11.002], [5.63, 6.658, 12.03], [7.286, 8.563, 7.884], [1.901, 3.538, 7.534], [9.713, 2.049, 13.351], [10.308, 8.114, 16.862], [2.055, 4.298, 8.953], [9.641, 10.359, 9.452], [2.764, 9.757, 9.72], [4.008, 9.13, 7.373], [3.648, 4.725, 9.108], [6.119, 5.39, 7.726], [0.86, 5.498, 8.794], [5.706, 9.086, 10.905], [6.972, 3.796, 15.528], [3.455, 10.267, 8.369], [8.802, 2.151, 14.693], [2.034, 0.251, 16.369], [6.698, 5.622, 6.174], [3.082, 10.198, 5.211], [9.102, 2.965, 12.174], [2.336, 0.606, 7.545], [8.98, 7.88, 16.03], [7.866, 4.524, 5.827], [9.077, 4.8, 10.226], [9.377, 0.523, 6.38], [7.292, 7.122, 5.818], [1.704, 3.716, 5.931], [3.676, 7.601, 5.078], [1.979, 0.696, 5.95], [10.063, 0.463, 13.155], [3.745, 8.387, 14.174], [3.804, 6.419, 7.258], [4.608, 0.813, 8.892], [2.78, 8.855, 12.783], [4.492, 2.243, 11.615], [8.884, 2.026, 5.927], [8.414, 7.812, 8.795], [9.402, 3.874, 7.837], [4.685, 5.792, 8.449], [0.396, 0.261, 5.802], [1.796, 3.267, 10.145], [2.505, 4.109, 14.564], [2.661, 4.949, 5.368], [9.754, 5.168, 8.742], [0.123, 4.007, 5.569], [8.212, 5.532, 12.647], [7.215, 2.306, 14.861], [1.954, 6.698, 15.594], [7.747, 7.623, 10.252], [7.172, 8.71, 6.25], [8.311, 4.275, 11.548], [5.055, 4.131, 13.396], [8.358, 9.813, 5.881], [4.127, 9.036, 5.757], [3.829, 6.07, 5.675], [2.122, 2.226, 5.374], [4.871, 7.668, 10.986], [5.662, 2.998, 12.329], [5.762, 9.239, 5.584], [9.719, 8.771, 8.997], [1.208, 9.839, 15.354], [7.429, 3.269, 18.672], [7.408, 1.86, 20.157], [3.922, 9.464, 22.388], [0.421, 5.583, 23.867], [2.17, 1.628, 23.491], [4.195, 8.42, 18.734], [7.418, 4.22, 22.398], [5.627, 5.771, 19.836], [2.171, 6.88, 23.496], [9.161, 5.63, 21.916], [7.423, 8.028, 23.922], [9.158, 0.38, 21.904], [0.42, 8.026, 23.918], [3.913, 9.809, 20.135], [0.42, 4.217, 22.393], [7.32, 9.741, 20.222], [7.535, 8.468, 16.737], [8.998, 4.546, 18.318], [5.673, 8.35, 22.107], [6.084, 4.911, 17.989], [2.169, 5.629, 21.912], [0.506, 4.459, 20.206], [0.259, 8.493, 18.724], [7.418, 2.775, 23.92], [7.42, 9.466, 22.388], [9.167, 3.104, 22.104], [9.384, 5.827, 19.843], [9.17, 8.35, 22.104], [0.419, 9.465, 22.389], [7.415, 0.333, 23.862], [1.596, 10.412, 17.942], [6.814, 5.663, 16.059], [0.435, 9.876, 20.25], [9.166, 1.63, 23.49], [5.669, 3.104, 22.106], [2.045, 0.856, 19.767], [5.672, 5.632, 21.914], [5.823, 9.892, 18.146], [2.902, 5.149, 17.888], [0.161, 3.287, 18.491], [2.073, 2.564, 18.396], [3.922, 0.33, 23.861], [2.172, 3.101, 22.101], [0.421, 2.773, 23.913], [9.115, 0.701, 19.837], [5.668, 0.381, 21.902], [3.921, 8.025, 23.918], [6.698, 1.108, 15.819], [2.171, 8.35, 22.104], [8.722, 7.511, 19.088], [5.672, 6.879, 23.5], [0.459, 7.121, 20.324], [3.952, 3.273, 18.298], [5.668, 1.626, 23.491], [7.406, 4.69, 20.262], [4.051, 4.447, 20.083], [0.412, 0.333, 23.86], [5.643, 0.742, 19.784], [9.021, 9.855, 18.394], [2.128, 6.072, 19.785], [9.053, 2.086, 18.186], [6.608, 7.016, 14.573], [5.74, 2.231, 18.319], [7.417, 5.583, 23.878], [9.169, 6.881, 23.5], [3.917, 2.773, 23.92], [3.92, 4.217, 22.394], [2.167, 0.378, 21.908], [6.481, 2.053, 13.439], [3.92, 5.583, 23.87], [0.687, 4.037, 16.352], [5.602, 9.812, 15.691], [3.633, 7.144, 15.389], [3.875, 1.768, 19.853], [8.676, 6.278, 16.025], [7.119, 6.9, 12.881], [4.495, 7.943, 16.702], [1.19, 8.492, 13.046], [3.399, 7.886, 11.648], [4.208, 4.025, 14.879], [8.217, 10.266, 10.431], [1.698, 1.768, 15.914], [0.299, 1.876, 20.002], [3.643, 0.034, 16.299], [7.491, 8.787, 18.617], [9.233, 8.661, 14.621], [6.127, 7.549, 18.987], [0.55, 5.932, 18.215], [2.63, 1.25, 10.713], [4.28, 3.055, 16.291], [0.141, 9.526, 13.995], [2.246, 7.86, 18.575], [1.524, 5.569, 16.832], [3.97, 6.967, 20.106], [2.969, 10.419, 12.641]]}, "structure_after_r2SCAN": {"cell_angstrom": [10.5, 10.5, 29.0], "elements": "O O Si O O O O Si O O O Si O O O Si O Si Si O O O O O O O Si O Si Si O O O Si O O Si O Si O Si O O O O Si O O Si O Si O O O O Si O O Si O O Si Si O O Si Si O Si Si O O O Hf O Hf O Hf Hf Hf Hf Hf O O O O O Hf O O O O O O O Hf O Hf O Hf O Hf O O Hf O Hf O Hf O O O Hf O O O O Hf O O O O O Hf O Hf Hf O O O Hf O Hf O O O O Hf O Hf O O O O Th Ge O O Ge O O O Ge O O O O Ge O O O Th O Ge O Ge O O", "tags": "011101100111100111110100110110010101000001100110000011000111101100001101111222121222221211121211222122211122121111222122121211211211111122222121111111111111111111111111", "positions_angstrom": [[8.967, 6.445, 8.121], [0.4, 0.546, 10.246], [1.738, 3.348, 14.955], [4.983, 6.945, 9.535], [9.405, 0.626, 8.007], [0.831, 3.072, 13.705], [6.964, 3.732, 11.36], [9.169, 3.607, 6.252], [5.308, 5.463, 5.293], [4.938, 5.841, 15.415], [7.63, 8.798, 12.545], [7.368, 9.175, 10.931], [5.701, 6.762, 12.022], [7.286, 8.563, 7.884], [1.901, 3.538, 7.534], [10.025, 2.215, 13.286], [10.639, 8.317, 16.706], [2.049, 4.314, 8.945], [9.713, 10.395, 9.436], [2.761, 9.762, 9.728], [4.008, 9.13, 7.373], [3.643, 4.755, 9.135], [6.119, 5.39, 7.726], [0.86, 5.498, 8.794], [5.735, 9.166, 10.853], [7.455, 3.847, 15.649], [3.455, 10.267, 8.369], [9.158, 2.177, 14.661], [2.496, 0.5, 16.155], [6.698, 5.622, 6.174], [3.082, 10.198, 5.211], [9.29, 3.139, 12.213], [2.336, 0.606, 7.545], [9.303, 8.139, 15.862], [7.866, 4.524, 5.827], [9.148, 4.909, 10.25], [9.377, 0.523, 6.38], [7.292, 7.122, 5.818], [1.704, 3.716, 5.931], [3.676, 7.601, 5.078], [1.979, 0.696, 5.95], [10.461, 0.675, 13.027], [4.1, 8.58, 13.993], [3.804, 6.419, 7.258], [4.608, 0.813, 8.892], [2.977, 8.97, 12.654], [4.638, 2.33, 11.845], [8.884, 2.026, 5.927], [8.414, 7.812, 8.795], [9.402, 3.874, 7.837], [4.685, 5.792, 8.449], [0.396, 0.261, 5.802], [1.811, 3.306, 10.16], [2.854, 4.348, 14.362], [2.661, 4.949, 5.368], [9.754, 5.168, 8.742], [0.123, 4.007, 5.569], [8.271, 5.647, 12.67], [7.587, 2.374, 14.899], [2.369, 6.977, 15.444], [7.769, 7.694, 10.294], [7.172, 8.71, 6.25], [8.439, 4.379, 11.565], [5.573, 4.295, 13.436], [8.358, 9.813, 5.881], [4.127, 9.036, 5.757], [3.829, 6.07, 5.675], [2.122, 2.226, 5.374], [4.95, 7.723, 10.908], [5.915, 3.032, 12.377], [5.762, 9.239, 5.584], [9.709, 8.781, 9.031], [1.508, 10.113, 15.275], [7.893, 3.623, 18.435], [7.881, 2.244, 19.948], [4.392, 9.9, 22.196], [0.89, 6.019, 23.676], [2.639, 2.063, 23.299], [4.652, 8.819, 18.502], [7.887, 4.656, 22.206], [6.086, 6.162, 19.635], [2.64, 7.316, 23.304], [9.63, 6.066, 21.724], [7.892, 8.464, 23.73], [9.628, 0.815, 21.712], [0.89, 8.462, 23.726], [4.345, 10.189, 19.958], [0.889, 4.653, 22.201], [7.81, 10.149, 20.045], [7.922, 8.81, 16.573], [9.463, 4.901, 18.171], [6.142, 8.786, 21.915], [6.513, 5.29, 17.803], [2.638, 6.065, 21.72], [0.976, 4.858, 20.059], [0.731, 8.893, 18.475], [7.887, 3.211, 23.728], [7.889, 9.902, 22.196], [9.636, 3.54, 21.912], [9.839, 6.235, 19.631], [9.639, 8.786, 21.912], [0.888, 9.901, 22.197], [7.884, 0.769, 23.67], [2.062, 10.737, 17.764], [7.138, 5.798, 15.832], [0.884, 10.257, 20.062], [9.635, 2.065, 23.298], [6.138, 3.539, 21.914], [2.501, 1.216, 19.57], [6.141, 6.068, 21.722], [6.257, 10.236, 18.016], [3.308, 5.45, 17.741], [0.63, 3.658, 18.358], [2.51, 2.875, 18.236], [4.391, 0.766, 23.669], [2.641, 3.536, 21.909], [0.89, 3.209, 23.721], [9.578, 1.076, 19.62], [6.137, 0.816, 21.71], [4.39, 8.46, 23.726], [7.094, 1.174, 15.855], [2.64, 8.786, 21.912], [9.136, 7.911, 18.951], [6.141, 7.315, 23.308], [0.922, 7.53, 20.088], [4.378, 3.616, 18.177], [6.137, 2.062, 23.299], [7.852, 5.071, 20.071], [4.51, 4.841, 19.936], [0.881, 0.768, 23.668], [6.102, 1.112, 19.576], [9.471, 10.233, 18.172], [2.584, 6.472, 19.575], [9.542, 2.447, 18.006], [6.805, 7.298, 14.5], [6.176, 2.614, 18.18], [7.886, 6.019, 23.686], [9.638, 7.316, 23.308], [4.386, 3.208, 23.728], [4.39, 4.652, 22.203], [2.636, 0.813, 21.716], [6.75, 2.1, 13.526], [4.389, 6.018, 23.678], [1.104, 4.301, 16.21], [6.051, 9.921, 15.272], [4.065, 7.366, 15.224], [4.325, 2.143, 19.713], [8.941, 6.547, 15.853], [7.224, 7.073, 12.762], [4.967, 8.166, 16.522], [1.437, 8.557, 13.059], [3.483, 7.912, 11.569], [4.52, 4.213, 14.768], [8.255, 10.382, 10.397], [2.189, 2.034, 15.727], [0.754, 2.256, 19.864], [4.08, 0.179, 16.069], [7.912, 9.179, 18.408], [9.531, 8.936, 14.472], [6.571, 7.949, 18.864], [0.99, 6.231, 18.039], [2.83, 1.32, 10.553], [4.625, 3.298, 16.207], [0.488, 9.753, 13.884], [2.695, 8.215, 18.331], [1.939, 5.842, 16.651], [4.419, 7.354, 19.871], [3.105, 10.532, 12.58]]}, "run_times": ["melt and quench of 2 cells with the learned potential PET-MAD, 64 runs (168 atoms): 2,076 to 5,942 s each on 4 vCPUs (AMD EPYC, Intel Xeon).", "r²SCAN relaxation, 127 runs (168 atoms): 163 to 1,431 s each on 16 vCPUs (AMD EPYC, Intel Xeon).", "HSE06 single point, 4 runs (168 atoms): 518 to 877 s each on 16 vCPUs (AMD EPYC, Intel Xeon)."]}